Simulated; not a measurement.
{"formula": "Y3MnO6", "space_group": "Cmc2_1", "property": "band gap and magnetic moments under pressure", "method": {"name": "r²SCAN+U (U = 1.7 eV on Mn), from cells of slightly less and more volume with the shape and atoms relaxed, at 0 K", "program": "dft", "known_error": "In our tests of r²SCAN on nine mostly stiff crystals without moments, the gap's dE/d ln V was on average 1.0 eV from the measured one and its dE/dP 7 meV per GPa, though a soft crystal's error per GPa can be many times that, and those tests say nothing of a magnet's slopes."}, "notes": ["The remaining notes are on the crystal's structure and ground state.", "In our tests on oxides, the gap in r²SCAN with a U missed measured ones by 0.5 eV on average, and was about as often too wide as too narrow.", "r²SCAN+U can choose the wrong magnetic order, or give one to a crystal that really has none."], "caution": "The crystal's structure or ground state is in some doubt; see the notes after the results.", "values": {"gap_slope_with_pressure_meV_per_GPa": 10.2, "gap_slope_with_log_volume_eV": -1.51, "least_direct_gap_slope_with_log_volume_eV": -2.04, "log_moment_slope_with_log_volume": 0.19, "hydrostatic_bulk_modulus_GPa": 149}, "structure": {"cell": {"a": 8.972, "b": 10.801, "c": 5.384}, "sites": [["Y", "4a", 0, 0.105, 0], ["Y", "8b", 0.2058, 0.3832, 0.0557], ["Mn", "4a", 0, 0.3571, 0.5654], ["O", "4a", 0, 0.2796, 0.2575], ["O", "4a", 0, 0.4801, 0.8429], ["O", "8b", 0.1497, 0.253, 0.7452], ["O", "8b", 0.1581, 0.0144, 0.2789]], "relaxed_in": "r²SCAN+U (U = 1.7 eV on Mn)", "starting_structure": "a guess, made by putting other elements into a known structure and scaling its cell"}, "ground_state": {"method": "r²SCAN+U", "program": "dft", "energy_above_hull_meV_per_atom": 80, "band_gap_eV": 1.56, "magnetic_order": "antiferromagnetic"}, "notes_on_the_results": {"notes": ["With 2% less and more volume (steps of 0.02 in ln V), and the shape and atoms relaxed, in the same magnetic order, the pressure changes by +3.11 and −2.84 GPa, which is a bulk modulus of 149 GPa. Each 1% of volume changes a by 0.38%, b by 0.34% and c by 0.28%.", "The r²SCAN+U gap changes by +31 meV when squeezed and by −30 meV when stretched, so dE/d ln V is −1.51 eV and dE/dP is 10.2 meV per GPa.", "The least direct gap changes by +41 meV when squeezed and by −40 meV when stretched, so its dE/d ln V is −2.04 eV and its dE/dP is 13.7 meV per GPa.", "The integral of the spin density's size, which is 0.42 μB per atom, changes by −0.37% when squeezed and by +0.39% when stretched, so d ln m/d ln V is 0.19.", "The remaining notes are on the crystal's structure and ground state.", "The crystal's relaxation moved far from the starting structure.", "In rougher runs, whose k-points may differ, another magnetic order lies only 3.0 meV per Mn above the one that is given, and has a gap in r²SCAN+U that is about 0.4 eV narrower."]}, "run_times": {"this_property": ["r²SCAN+U relaxation in a fixed cell, 6 runs (20 atoms, 180 k-points, spin-polarised): from 38 s (1 step) to 90 s (5 steps) on 16 vCPUs (AMD EPYC), summing to 7.2 min.", "r²SCAN+U single point with band energies, 3 runs (20 atoms, 180 k-points, spin-polarised): from 31 s (bands at 28 k-points) to 48 s (bands at 62 k-points) on 16 vCPUs (AMD EPYC), summing to 1.9 min.", "Together these used 2.4 vCPU-hours."]}}